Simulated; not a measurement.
{"material": "amorphous Ti₃₅Zr₆Te₅₉ oxide", "nominal_atomic_percent": {"O": 66.67, "Te": 19.67, "Ti": 11.67, "Zr": 2.0}, "how_its_cells_were_made": "The learned potential PET-MAD-S 1.6 cooled 6 melts of about 102 atoms (starting temperature 2900 to 3500 K) at 63 to 78 K/ps, with its pressure corrected to DFT's, to 45% of their starting temperature, and then to 300 K in a few ps. VASP, in r²SCAN+rVV10 without spin, then relaxed each glass's atoms and volume at 0 K. Springs kept the hot anions from pairing. So fast a quench leaves more disorder than a real glass has, and the composition may really crystallise or unmix.", "cell": "Number 3 of 6. One cell's values scatter about the glass's.", "atoms_in_the_cell": {"O": 68, "Te": 20, "Ti": 12, "Zr": 2}, "structure": {"method": "A learned potential's quench, last relaxed in r²SCAN+rVV10 by our DFT code.", "cubic_cell_side_angstrom": 11.366, "positions_angstrom": {"O": [[0.1, 3.44, 6.22], [9.02, 7.92, 10.57], [1.82, 1.56, 6.84], [9.02, 8.22, 3.34], [10.94, 8.89, 0.81], [7.93, 1.47, 0.81], [5.24, 10.02, 6.81], [10.47, 5.69, 9.35], [0.69, 1.2, 1.56], [10.42, 2.37, 10.9], [7.34, 10.29, 3.13], [6.71, 4.12, 1.06], [6.25, 7.91, 4.01], [6.78, 9.73, 0.38], [4.31, 5.82, 9.06], [4.04, 7.93, 10.96], [8.37, 3.83, 10.05], [2.49, 10.63, 8.28], [10.05, 6.58, 5.51], [9.7, 5.36, 3.25], [6.01, 2.39, 3.19], [9.62, 10.96, 2.04], [1.6, 5.67, 10.01], [7.95, 0.78, 4.48], [10.92, 8.0, 8.07], [2.07, 10.32, 5.56], [8.87, 10.49, 10.87], [1.44, 7.6, 6.09], [2.51, 4.74, 2.2], [1.77, 3.11, 0.07], [8.45, 6.95, 7.69], [10.66, 9.03, 5.74], [6.99, 4.02, 5.19], [6.87, 4.92, 8.02], [6.27, 10.71, 9.29], [0.08, 3.73, 2.16], [5.6, 7.32, 6.9], [2.33, 9.88, 0.89], [5.56, 1.37, 5.42], [1.88, 7.93, 8.7], [6.34, 7.84, 9.6], [3.38, 1.32, 1.86], [3.88, 8.35, 5.02], [10.24, 0.93, 5.81], [4.57, 1.07, 8.12], [9.82, 2.07, 8.18], [9.88, 5.52, 0.57], [4.73, 10.69, 4.1], [1.84, 2.45, 4.24], [4.81, 3.57, 6.77], [2.75, 0.81, 10.55], [5.19, 1.86, 11.28], [2.9, 7.52, 2.15], [4.19, 4.54, 0.12], [7.88, 9.21, 5.75], [9.18, 4.53, 6.5], [5.11, 5.82, 2.42], [0.07, 11.1, 11.18], [0.85, 1.46, 9.11], [6.91, 2.2, 8.23], [6.0, 0.38, 1.84], [11.19, 10.79, 7.76], [8.63, 9.53, 8.47], [0.74, 5.47, 4.65], [3.03, 3.19, 8.97], [4.06, 4.17, 4.27], [7.32, 6.89, 1.47], [9.6, 3.06, 4.27]], "Te": [[0.74, 6.38, 8.41], [10.37, 9.41, 10.41], [3.09, 9.77, 4.1], [5.69, 5.65, 0.59], [7.63, 6.85, 3.3], [4.56, 7.63, 8.88], [8.84, 2.05, 9.82], [1.95, 3.25, 5.93], [6.14, 0.18, 7.54], [3.42, 5.82, 3.37], [0.17, 7.45, 4.71], [5.56, 3.53, 8.48], [8.75, 2.09, 5.65], [9.68, 4.07, 1.86], [7.63, 5.64, 6.47], [4.12, 0.33, 0.45], [8.89, 9.97, 4.25], [8.89, 5.94, 10.31], [2.34, 8.05, 0.42], [0.14, 10.65, 1.71]], "Ti": [[7.31, 9.37, 10.01], [10.44, 4.68, 5.04], [2.78, 4.28, 10.32], [6.37, 2.26, 1.29], [6.14, 0.55, 3.79], [5.66, 8.59, 5.7], [7.8, 10.94, 1.27], [11.25, 1.15, 7.41], [0.72, 1.62, 10.92], [5.45, 3.19, 4.98], [2.74, 0.96, 8.62], [9.28, 8.48, 7.18]], "Zr": [[1.89, 2.78, 2.23], [1.2, 9.38, 7.23]]}}, "density": {"method": "The volume that VASP's r²SCAN+rVV10 gave after the learned potential's quench.", "known_error": "It was 4% from the measured density (root mean square) in 45 oxide glasses and dense films.", "g_per_cm3": 4.97}, "thermal_conductivity": {"method": "Calculated by the harmonic theory of Allen and Feldman, in r²SCAN+rVV10 without spin, by our plane-wave PAW DFT code. That relaxed the cell's atoms again at its volume, to 0.003 eV/Å, and found its force constants by perturbation theory, at 500 eV and Γ. They were interpolated to 4×4×4 wavevectors, with the long-ranged forces of the Born charges. A mode's diffusivity sums its couplings to the others by the heat flux, and we gave that sum's delta function a Gaussian's standard deviation of 1 meV, which is four spacings of the lower half of the modes. The modes have Bose–Einstein statistics, and the structure is frozen at every temperature. Anharmonicity, the long free paths of sound waves, any electrons' heat and a film's interfaces are left out.", "known_error": "It usually reads low, and it failed its check on films. For about 55 bulk oxide glasses at room temperature, it gave a median 0.8 of the measured value, and 0.65 to 1.1 for eight in ten. About a quarter of those were measured as diffusivities, which we multiplied by our own heat capacities. For 19 oxide and nitride films the median was 0.8 too, but that range was 0.5 to 1.6, and it predicted the changes between one laboratory's films no better than assuming none. In–Zn and In–Ga–Zn oxides read 0.45 to 0.75, and no oxide of Hf or Zr could be checked. Other temperatures are nearly unchecked, and the cold values can be much lower still, as Si₃N₄'s was at 100 K.", "cautions": ["Some of these results are doubtful; see the notes after them."], "at_300_k_w_per_m_k": 0.678, "along_x_y_and_z_at_300_k_w_per_m_k": [0.672, 0.691, 0.671], "by_temperature_w_per_m_k": {"100 K": 0.364, "150 K": 0.485, "200 K": 0.571, "250 K": 0.633, "300 K": 0.678, "400 K": 0.736, "500 K": 0.769, "600 K": 0.79}, "notes_on_the_results": {"cautions": ["In this cell, some interpolated modes away from Γ are imaginary, and are left out."]}}, "dielectric_response": {"method": "Perturbation theory in r²SCAN+rVV10 by our DFT code, on a shifted 2×2×2 mesh, with the ions' part from the harmonic modes at Γ. One soft mode can dominate that part in a cell.", "known_error": "These weren't themselves checked against measurements. In 356 oxide cells both constants were a median 2% above those of a method in VASP, whose static constant erred by about 25% against measured oxides. That one was 1.6 to 1.8 times too high for five of nine films with much La or Zr, and only 0.4 to 0.6 of the four highest measured constants, those of Nb₂O₅, SrTa₂O₆, LaLuO₃ and a bismuth borate.", "electronic_dielectric_constant": 4.82, "static_dielectric_constant": 23.7, "mean_born_charges_e": {"O": -2.39, "Te": 4.53, "Ti": 4.97, "Zr": 5.97}}, "run_times": ["r²SCAN+rVV10 relaxation, perturbation theory with a field and Allen–Feldman sums in our DFT code (102 atoms): 688 s on 16 vCPUs (AMD EPYC)."]}